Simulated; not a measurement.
{"formula": "Y2O3", "space_group": "P-3m1", "property": "point defect", "of": {"defect": "Hf on Y's site"}, "method": {"name": "HSE06 supercell at one k-point, with the atoms held where r²SCAN left them after a search in PBEsol, and corrected for its size", "program": "VASP 6.6.1, with our DFT code for the band gap and the permittivities, and pydefect 0.10.1 for the correction", "known_error": "Twenty donors' levels were 0.13 eV from measured ones on average, but the eight deeper than 0.1 eV were 0.3 off and the worst 1.2."}, "notes": ["Charges from +1 to −1 were calculated, in a supercell of 70 atoms whose images lie 9.7 Å apart. There, at one mean-value k-point, away from Γ, VASP relaxed eleven defect structures with PBEsol, and then, with r²SCAN, the best at each charge that the defect held. A relaxation stops, often at its first step in the second functional, once it is predicted to gain under 4 meV more in the first or 8 meV in the second, and that gain is counted. One that runs out of steps may have up to 50 meV left. The size correction (after Kumagai and Oba) uses a static permittivity of 18.7 to 19.1 by axis.", "VASP then ran HSE06 on four of the defect's structures and on the perfect cell, with the atoms held. Those are the states that were stable in r²SCAN or might become so, with any other spin that lay lowest in PBEsol but that neither of the two could hold, and the hybrid hasn't tested any other charge. The valence-band top is the perfect cell's highest level, moved by r²SCAN's step from its k-point to the true top, and the gap of 5.7 eV is HSE06's by our DFT code.", "Where Hf has a partly filled d or f shell, its levels are less sure, since its structures and spins come from semilocal functionals, and a hybrid too can misplace such a shell.", "Only the nearest neighbours are listed, so longer bonds may be left out.", "The remaining notes are on the crystal's structure and ground state.", "The gap in r²SCAN is typically 20 to 30% too narrow, by our tests."], "caution": "Some of these results are doubtful; see the notes after them.", "structure": {"cell": {"a": 3.656, "c": 5.847}, "sites": [["Y", "2d", "1/3", "2/3", 0.2492], ["O", "1a", 0, 0, 0], ["O", "2d", "1/3", "2/3", 0.6467]], "relaxed_in": "r²SCAN", "starting_structure": "a calculated one from the Open Quantum Materials Database"}, "values": {"host_band_gap_eV": 5.75, "stable_charges": [1, -1], "further_charges_may_be_stable": true, "transition_levels": [{"charges": "+1/-1", "above_valence_band_eV": 5.23, "below_conduction_band_eV": 0.52}]}, "ground_state": {"method": "r²SCAN", "program": "our DFT code", "energy_above_hull_meV_per_atom": 55, "magnetic_order": "none"}, "notes_on_the_results": {"notes": ["As the Fermi level rises through the gap, the defect's charge goes from +1 to −1. (+1/−1) lies 5.23 eV above the valence-band top and 0.52 eV below the conduction-band bottom. It takes more than one electron at once, but there the charge 0 lies 0.06 eV higher, so near that a negative U isn't shown.", "Counting from the valence-band top, the study from r²SCAN's energies, in the same gap, has (+1/0) at 5.06 eV; (0/−1) unsettled at 5.40 eV. That study's energy at a charge of 0 isn't plain r²SCAN's, whose self-interaction tends to spread a carrier. The trapped electron's energy is taken from its orbital, as calculated in the same structure without that carrier. Not all of that study's levels are settled.", "At a charge of +1, it has 7 O at 2.06 to 2.44 Å, where Y had 7 O at 2.20 to 2.56 Å. At a charge of −1, it has 5 O at 2.01 to 2.17 Å, where Y had 7 O at 2.20 to 2.56 Å (of which 2 O are now 3.02 Å away), and lies 0.4 Å off the site.", "With self-interaction taken out, the study in r²SCAN traps an electron 0.68 eV from the conduction-band bottom, at a charge of 0. Methods can differ by half an eV or more on such a carrier, even on one structure.", "HSE06 often makes so wide a gap too narrow, by a few tenths of an eV or, in the widest, by over 2 eV, so levels may lie further from one edge or both than is given, and one just inside the true gap may be missed.", "The remaining notes are on the crystal's structure and ground state.", "The crystal lies 55 meV per atom above another structure of this formula, a measured one (COD 1513300) in space group Ia-3."]}, "run_times": {"this_property": ["Our DFT code, r²SCAN single point (5 atoms, 196 k-points): 2 s on 4 vCPUs (AMD EPYC 9R45).", "Our DFT code, HSE06 single point with band energies (5 atoms, 100 k-points, bands at 2 k-points): 12 s on 16 vCPUs (AMD EPYC).", "Our DFT code, r²SCAN single point with band energies (5 atoms, 320 k-points, bands at 4 k-points): 6 s on 4 vCPUs (AMD EPYC).", "Our DFT code, r²SCAN DFPT Γ-point phonons, permittivity and Born charges with their ground state (5 atoms, 196 k-points, further k-points of its own for the field's response): 24 s on 4 vCPUs (Intel Xeon Platinum 8175M).", "pydefect, finite-size charge corrections, 20 runs: 2 to 5 s each on 4 vCPUs, summing to 59 s.", "Its runs, timed or not, include those on the perfect crystal, and the semilocal search for the defect's structures."]}}